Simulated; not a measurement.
{"series": "Trapped holes in amorphous In–Ga–Zn oxide (In:Ga:Zn = 5:1:3)", "what_changes": "the site", "about": "These values are gathered from the members' own records, and the series may have further members that aren't given here. A pair of members is compared in the methods that have both. The methods disagree on it if two put it in opposite orders, each by more than any stated margin, and it's otherwise too close to tell if one is within that margin. Signs are counted likewise. A percentage is null where the mean size is within the margin. Agreement between methods doesn't show that they're right.", "quantities": [{"quantity": "the level (+2/0) from the conduction edge, in eV", "methods_and_checks": ["Plane-wave PAW DFT in our DFT code, in periodic amorphous cells of about 72 metal atoms that a learned potential quenched and r²SCAN relaxed. r²SCAN found the structures, and the hybrids are single points there. DD-PBE0 has 1/ε∞ of exact exchange, and HISS is a double range-separated hybrid. Each site is an O that was chosen for having the largest share of its cell's highest filled level in r²SCAN. \"HSE06, relaxed\" is no single point, but has each structure converged again in HSE06. At each charge DFT relaxed starting structures about the site. Where a first round of those gave a form of the wanted sort, with an even number of electrons, a learned potential proposed more. The lowest form of that sort was taken, which needn't be the lowest in the cell. Where hops were searched, it then settled, step by step, into any lower minimum that it reaches with its charge kept, either over less than 0.2 eV or, if that minimum is no hop away, by a way no higher than its lowest hop. The film wasn't annealed about it. No atom comes or goes, and charge 0 is the perfect film. At +2 two O are bonded, as a peroxide. The first starts lay within about 3.5 Å of the chosen O, and were followed wherever they relaxed to. At +1 one hole is trapped, within 4.2 Å of the chosen O, and may lie on other atoms. A single hole counts as trapped if two atoms have at least 0.45 of its spin in r²SCAN, by Hirshfeld's moments. r²SCAN tends to spread a hole, and to distort the film too little about it. It may find none where a hybrid would, and the hybrids' single points may bind one too weakly. That, or a missed form, would make the correlation energy U too low. So a hole was also relaxed in HSE06 directly, with the metals pushed back from one O near the defect, and the spin set there. It began from r²SCAN's lowest minimum, or from the form with no hole, and r²SCAN's starts may include its result. In \"HSE06, relaxed\", levels and comparisons between sites take the lower of the two forms, unless that hole went over 4.2 Å away. Where it's over 0.1 eV the lower, those comparisons leave out the other methods' values that involve this charge, as a film's means always do. They leave out those values in every method where HSE06's hole didn't stay at the defect, and r²SCAN's lies over 0.2 eV above one that spread or went elsewhere. A formation energy has the Fermi level at the same method's conduction edge and has Kumagai and Oba's correction for a charge's images. A level (q/q′) is the Fermi level at which those charges' lowest forms tie. Unless they say otherwise, levels are counted from the same method's conduction edge in the perfect cell, with its atoms at rest, so a positive one is in the band. The valence edge is that cell's highest filled level, and a level under it means that the holes would rather be in the band. Two charges' forms may lie at different places, and what is calculated from both then includes the energy of that move. A site that has no such form, as one that traps nothing, has no value. At 30 sites of ten such defects in three compositions, r²SCAN's search was repeated with up to twice the starts and other random shakes. Of their 55 forms, 51 kept their energy within 0.05 eV. The other four differed by 0.3 to 0.5 eV (20 to 35% of r²SCAN's mean gap), two each way, so a search can miss a lower form. In cells four times as large, relaxed again in r²SCAN at the lower cutoff and with no new search, 55 formation energies moved by 0.13 eV, and 39 levels by 0.12 (root mean squares; both about 9% of that gap). Those of charged added O, of two holes and of two trapped electrons moved by up to 0.5. One lone hole spread further there. At the same structures, 16 r²SCAN levels differed in VASP by 0.04 eV, and 47 formation energies by 0.08 (root mean squares; 3 and 6% of that gap). From each method's conduction edge, 27 two-electron levels of added O, and of N, F or Cl in an O's place, lay on average 0.60 eV higher in r²SCAN than in the RPA with G₀W₀'s edge, and 0.42 higher in HSE06 (20 and 14% of G₀W₀'s gap). DD-PBE0's and HISS's differed from the RPA's by 2 and 4% of it (root mean squares). No energy or level of this defect in an amorphous film was compared with a measurement, so those and their trends with composition are unchecked. We found no sound measured energy of a peroxide of In, Ga or Zn. In crystals, the enthalpies of making Li₂O₂, SrO₂ and BaO₂ from their metals' oxides and O₂ were compared with measured ones, at 298 K and with r²SCAN's harmonic modes. HSE06's were too high by 0.29 eV for each added O (a root mean square; 49% of their size), which misses our bar of 0.2 eV, DD-PBE0's by 49%, HISS's by 41% and r²SCAN's by 27%. HSE06's changes between metals were off by 17% of the measured changes, within our bar of 50%. In crystalline β-Ga₂O₃ a spin resonance is put down to a hole that traps itself on one O, though that is disputed. r²SCAN's search found none there, which is a miss. HSE06's direct relaxation was added after that, and so doesn't count, but traps one, with its level 0.14 eV (3% of the gap) over the valence edge. HSE06's gap of amorphous InGaZnO₄ is 21% under measured ones, and DD-PBE0's and HISS's are 8 to 9% over."], "members": [{"member": "cell 1, site 95", "note": "Its defect led to a lower form of the cell.", "r²SCAN": -1.09, "HSE06": -1.22, "DD-PBE0": -1.55, "HISS": -1.69, "HSE06, relaxed": -1.24}, {"member": "cell 2, site 98", "r²SCAN": -1.31, "HSE06": -1.45, "DD-PBE0": -1.78, "HISS": -1.89, "HSE06, relaxed": -1.47}, {"member": "cell 3, site 101", "r²SCAN": -1.22, "HSE06": -1.35, "DD-PBE0": -1.68, "HISS": -1.8, "HSE06, relaxed": -1.38}, {"member": "cell 4, site 125", "note": "Its defect led to a lower form of the cell.", "r²SCAN": -1.06, "HSE06": -1.17, "DD-PBE0": -1.5, "HISS": -1.62, "HSE06, relaxed": -1.25}, {"member": "cell 5, site 87", "r²SCAN": -1.08, "HSE06": -1.19, "DD-PBE0": -1.52, "HISS": -1.62, "HSE06, relaxed": -1.25}, {"member": "cell 6, site 166", "r²SCAN": -0.96, "HSE06": -1.09, "DD-PBE0": -1.41, "HISS": -1.55, "HSE06, relaxed": -1.11}], "agreement": {"margin": 0.05, "all methods": {"on_each_member's_sign": {"agree": 6, "disagree": 0}, "on_each_pair's_order": {"agree": 12, "disagree": 0, "too_close_to_tell": 3}}, "HSE06 against r²SCAN": {"on_each_member's_sign": {"agree": 6, "disagree": 0}, "on_each_pair's_order": {"agree": 12, "disagree": 0, "too_close_to_tell": 3}, "mean_difference": -0.125, "mean_absolute_difference_as_percent_of_the_mean_size": 11.2, "mean_absolute_difference_in_changes_between_members_as_percent_of_their_mean_size": 9.4}, "DD-PBE0 against r²SCAN": {"on_each_member's_sign": {"agree": 6, "disagree": 0}, "on_each_pair's_order": {"agree": 12, "disagree": 0, "too_close_to_tell": 3}, "mean_difference": -0.453, "mean_absolute_difference_as_percent_of_the_mean_size": 40.5, "mean_absolute_difference_in_changes_between_members_as_percent_of_their_mean_size": 9.8}, "HISS against r²SCAN": {"on_each_member's_sign": {"agree": 6, "disagree": 0}, "on_each_pair's_order": {"agree": 12, "disagree": 0, "too_close_to_tell": 3}, "mean_difference": -0.575, "mean_absolute_difference_as_percent_of_the_mean_size": 51.3, "mean_absolute_difference_in_changes_between_members_as_percent_of_their_mean_size": 17.4}, "HSE06, relaxed against r²SCAN": {"on_each_member's_sign": {"agree": 6, "disagree": 0}, "on_each_pair's_order": {"agree": 12, "disagree": 0, "too_close_to_tell": 3}, "mean_difference": -0.163, "mean_absolute_difference_as_percent_of_the_mean_size": 14.6, "mean_absolute_difference_in_changes_between_members_as_percent_of_their_mean_size": 11.6}}}, {"quantity": "the level (+2/+1) from the conduction edge, in eV", "methods_and_checks": ["Plane-wave PAW DFT in our DFT code, in periodic amorphous cells of about 72 metal atoms that a learned potential quenched and r²SCAN relaxed. r²SCAN found the structures, and the hybrids are single points there. DD-PBE0 has 1/ε∞ of exact exchange, and HISS is a double range-separated hybrid. Each site is an O that was chosen for having the largest share of its cell's highest filled level in r²SCAN. \"HSE06, relaxed\" is no single point, but has each structure converged again in HSE06. At each charge DFT relaxed starting structures about the site. Where a first round of those gave a form of the wanted sort, with an even number of electrons, a learned potential proposed more. The lowest form of that sort was taken, which needn't be the lowest in the cell. Where hops were searched, it then settled, step by step, into any lower minimum that it reaches with its charge kept, either over less than 0.2 eV or, if that minimum is no hop away, by a way no higher than its lowest hop. The film wasn't annealed about it. No atom comes or goes, and charge 0 is the perfect film. At +2 two O are bonded, as a peroxide. The first starts lay within about 3.5 Å of the chosen O, and were followed wherever they relaxed to. At +1 one hole is trapped, within 4.2 Å of the chosen O, and may lie on other atoms. A single hole counts as trapped if two atoms have at least 0.45 of its spin in r²SCAN, by Hirshfeld's moments. r²SCAN tends to spread a hole, and to distort the film too little about it. It may find none where a hybrid would, and the hybrids' single points may bind one too weakly. That, or a missed form, would make the correlation energy U too low. So a hole was also relaxed in HSE06 directly, with the metals pushed back from one O near the defect, and the spin set there. It began from r²SCAN's lowest minimum, or from the form with no hole, and r²SCAN's starts may include its result. In \"HSE06, relaxed\", levels and comparisons between sites take the lower of the two forms, unless that hole went over 4.2 Å away. Where it's over 0.1 eV the lower, those comparisons leave out the other methods' values that involve this charge, as a film's means always do. They leave out those values in every method where HSE06's hole didn't stay at the defect, and r²SCAN's lies over 0.2 eV above one that spread or went elsewhere. A formation energy has the Fermi level at the same method's conduction edge and has Kumagai and Oba's correction for a charge's images. A level (q/q′) is the Fermi level at which those charges' lowest forms tie. Unless they say otherwise, levels are counted from the same method's conduction edge in the perfect cell, with its atoms at rest, so a positive one is in the band. The valence edge is that cell's highest filled level, and a level under it means that the holes would rather be in the band. Two charges' forms may lie at different places, and what is calculated from both then includes the energy of that move. A site that has no such form, as one that traps nothing, has no value. At 30 sites of ten such defects in three compositions, r²SCAN's search was repeated with up to twice the starts and other random shakes. Of their 55 forms, 51 kept their energy within 0.05 eV. The other four differed by 0.3 to 0.5 eV (20 to 35% of r²SCAN's mean gap), two each way, so a search can miss a lower form. In cells four times as large, relaxed again in r²SCAN at the lower cutoff and with no new search, 55 formation energies moved by 0.13 eV, and 39 levels by 0.12 (root mean squares; both about 9% of that gap). Those of charged added O, of two holes and of two trapped electrons moved by up to 0.5. One lone hole spread further there. At the same structures, 16 r²SCAN levels differed in VASP by 0.04 eV, and 47 formation energies by 0.08 (root mean squares; 3 and 6% of that gap). From each method's conduction edge, 27 two-electron levels of added O, and of N, F or Cl in an O's place, lay on average 0.60 eV higher in r²SCAN than in the RPA with G₀W₀'s edge, and 0.42 higher in HSE06 (20 and 14% of G₀W₀'s gap). DD-PBE0's and HISS's differed from the RPA's by 2 and 4% of it (root mean squares). No energy or level of this defect in an amorphous film was compared with a measurement, so those and their trends with composition are unchecked. We found no sound measured energy of a peroxide of In, Ga or Zn. In crystals, the enthalpies of making Li₂O₂, SrO₂ and BaO₂ from their metals' oxides and O₂ were compared with measured ones, at 298 K and with r²SCAN's harmonic modes. HSE06's were too high by 0.29 eV for each added O (a root mean square; 49% of their size), which misses our bar of 0.2 eV, DD-PBE0's by 49%, HISS's by 41% and r²SCAN's by 27%. HSE06's changes between metals were off by 17% of the measured changes, within our bar of 50%. In crystalline β-Ga₂O₃ a spin resonance is put down to a hole that traps itself on one O, though that is disputed. r²SCAN's search found none there, which is a miss. HSE06's direct relaxation was added after that, and so doesn't count, but traps one, with its level 0.14 eV (3% of the gap) over the valence edge. HSE06's gap of amorphous InGaZnO₄ is 21% under measured ones, and DD-PBE0's and HISS's are 8 to 9% over."], "members": [{"member": "cell 1, site 95", "note": "Its defect led to a lower form of the cell.", "r²SCAN": -0.97, "HSE06": -0.89, "DD-PBE0": -1.21, "HISS": -1.36, "HSE06, relaxed": -0.92}, {"member": "cell 2, site 98", "HSE06, relaxed": -0.93}, {"member": "cell 3, site 101", "HSE06, relaxed": -1.33}, {"member": "cell 4, site 125", "note": "Its defect led to a lower form of the cell. Its charges' forms lie 8.1 Å apart.", "r²SCAN": -1.22, "HSE06": -0.82, "DD-PBE0": -1.13, "HISS": -1.17, "HSE06, relaxed": -1.14}, {"member": "cell 5, site 87", "note": "Its charges' forms lie 2.7 Å apart.", "r²SCAN": -1.12, "HSE06": -0.74, "DD-PBE0": -1.04, "HISS": -0.93, "HSE06, relaxed": -0.88}, {"member": "cell 6, site 166", "r²SCAN": -1.01, "HSE06": -0.87, "DD-PBE0": -1.19, "HISS": -1.23, "HSE06, relaxed": -0.92}], "agreement": {"margin": 0.05, "all methods": {"on_each_member's_sign": {"agree": 4, "disagree": 0}, "on_each_pair's_order": {"agree": 1, "disagree": 4, "too_close_to_tell": 1}}, "r²SCAN against HSE06, relaxed": {"on_each_member's_sign": {"agree": 4, "disagree": 0}, "on_each_pair's_order": {"agree": 3, "disagree": 0, "too_close_to_tell": 3}, "mean_difference": -0.115, "mean_absolute_difference_as_percent_of_the_mean_size": 11.9, "mean_absolute_difference_in_changes_between_members_as_percent_of_their_mean_size": 74.4}, "HSE06 against HSE06, relaxed": {"on_each_member's_sign": {"agree": 4, "disagree": 0}, "on_each_pair's_order": {"agree": 1, "disagree": 1, "too_close_to_tell": 4}, "mean_difference": 0.135, "mean_absolute_difference_as_percent_of_the_mean_size": 14.0, "mean_absolute_difference_in_changes_between_members_as_percent_of_their_mean_size": 123.1}, "DD-PBE0 against HSE06, relaxed": {"on_each_member's_sign": {"agree": 4, "disagree": 0}, "on_each_pair's_order": {"agree": 1, "disagree": 2, "too_close_to_tell": 3}, "mean_difference": -0.177, "mean_absolute_difference_as_percent_of_the_mean_size": 18.9, "mean_absolute_difference_in_changes_between_members_as_percent_of_their_mean_size": 129.5}, "HISS against HSE06, relaxed": {"on_each_member's_sign": {"agree": 4, "disagree": 0}, "on_each_pair's_order": {"agree": 1, "disagree": 2, "too_close_to_tell": 3}, "mean_difference": -0.208, "mean_absolute_difference_as_percent_of_the_mean_size": 21.5, "mean_absolute_difference_in_changes_between_members_as_percent_of_their_mean_size": 191.0}}}, {"quantity": "the level (+1/0) from the conduction edge, in eV", "methods_and_checks": ["Plane-wave PAW DFT in our DFT code, in periodic amorphous cells of about 72 metal atoms that a learned potential quenched and r²SCAN relaxed. r²SCAN found the structures, and the hybrids are single points there. DD-PBE0 has 1/ε∞ of exact exchange, and HISS is a double range-separated hybrid. Each site is an O that was chosen for having the largest share of its cell's highest filled level in r²SCAN. \"HSE06, relaxed\" is no single point, but has each structure converged again in HSE06. At each charge DFT relaxed starting structures about the site. Where a first round of those gave a form of the wanted sort, with an even number of electrons, a learned potential proposed more. The lowest form of that sort was taken, which needn't be the lowest in the cell. Where hops were searched, it then settled, step by step, into any lower minimum that it reaches with its charge kept, either over less than 0.2 eV or, if that minimum is no hop away, by a way no higher than its lowest hop. The film wasn't annealed about it. No atom comes or goes, and charge 0 is the perfect film. At +2 two O are bonded, as a peroxide. The first starts lay within about 3.5 Å of the chosen O, and were followed wherever they relaxed to. At +1 one hole is trapped, within 4.2 Å of the chosen O, and may lie on other atoms. A single hole counts as trapped if two atoms have at least 0.45 of its spin in r²SCAN, by Hirshfeld's moments. r²SCAN tends to spread a hole, and to distort the film too little about it. It may find none where a hybrid would, and the hybrids' single points may bind one too weakly. That, or a missed form, would make the correlation energy U too low. So a hole was also relaxed in HSE06 directly, with the metals pushed back from one O near the defect, and the spin set there. It began from r²SCAN's lowest minimum, or from the form with no hole, and r²SCAN's starts may include its result. In \"HSE06, relaxed\", levels and comparisons between sites take the lower of the two forms, unless that hole went over 4.2 Å away. Where it's over 0.1 eV the lower, those comparisons leave out the other methods' values that involve this charge, as a film's means always do. They leave out those values in every method where HSE06's hole didn't stay at the defect, and r²SCAN's lies over 0.2 eV above one that spread or went elsewhere. A formation energy has the Fermi level at the same method's conduction edge and has Kumagai and Oba's correction for a charge's images. A level (q/q′) is the Fermi level at which those charges' lowest forms tie. Unless they say otherwise, levels are counted from the same method's conduction edge in the perfect cell, with its atoms at rest, so a positive one is in the band. The valence edge is that cell's highest filled level, and a level under it means that the holes would rather be in the band. Two charges' forms may lie at different places, and what is calculated from both then includes the energy of that move. A site that has no such form, as one that traps nothing, has no value. At 30 sites of ten such defects in three compositions, r²SCAN's search was repeated with up to twice the starts and other random shakes. Of their 55 forms, 51 kept their energy within 0.05 eV. The other four differed by 0.3 to 0.5 eV (20 to 35% of r²SCAN's mean gap), two each way, so a search can miss a lower form. In cells four times as large, relaxed again in r²SCAN at the lower cutoff and with no new search, 55 formation energies moved by 0.13 eV, and 39 levels by 0.12 (root mean squares; both about 9% of that gap). Those of charged added O, of two holes and of two trapped electrons moved by up to 0.5. One lone hole spread further there. At the same structures, 16 r²SCAN levels differed in VASP by 0.04 eV, and 47 formation energies by 0.08 (root mean squares; 3 and 6% of that gap). From each method's conduction edge, 27 two-electron levels of added O, and of N, F or Cl in an O's place, lay on average 0.60 eV higher in r²SCAN than in the RPA with G₀W₀'s edge, and 0.42 higher in HSE06 (20 and 14% of G₀W₀'s gap). DD-PBE0's and HISS's differed from the RPA's by 2 and 4% of it (root mean squares). No energy or level of this defect in an amorphous film was compared with a measurement, so those and their trends with composition are unchecked. We found no sound measured energy of a peroxide of In, Ga or Zn. In crystals, the enthalpies of making Li₂O₂, SrO₂ and BaO₂ from their metals' oxides and O₂ were compared with measured ones, at 298 K and with r²SCAN's harmonic modes. HSE06's were too high by 0.29 eV for each added O (a root mean square; 49% of their size), which misses our bar of 0.2 eV, DD-PBE0's by 49%, HISS's by 41% and r²SCAN's by 27%. HSE06's changes between metals were off by 17% of the measured changes, within our bar of 50%. In crystalline β-Ga₂O₃ a spin resonance is put down to a hole that traps itself on one O, though that is disputed. r²SCAN's search found none there, which is a miss. HSE06's direct relaxation was added after that, and so doesn't count, but traps one, with its level 0.14 eV (3% of the gap) over the valence edge. HSE06's gap of amorphous InGaZnO₄ is 21% under measured ones, and DD-PBE0's and HISS's are 8 to 9% over."], "members": [{"member": "cell 1, site 95", "note": "Its defect led to a lower form of the cell.", "r²SCAN": -1.22, "HSE06": -1.55, "DD-PBE0": -1.88, "HISS": -2.03, "HSE06, relaxed": -1.55}, {"member": "cell 2, site 98", "HSE06, relaxed": -2.02}, {"member": "cell 3, site 101", "HSE06, relaxed": -1.44}, {"member": "cell 4, site 125", "note": "Its defect led to a lower form of the cell.", "r²SCAN": -0.89, "HSE06": -1.51, "DD-PBE0": -1.87, "HISS": -2.07, "HSE06, relaxed": -1.36}, {"member": "cell 5, site 87", "r²SCAN": -1.03, "HSE06": -1.65, "DD-PBE0": -2.0, "HISS": -2.3, "HSE06, relaxed": -1.62}, {"member": "cell 6, site 166", "r²SCAN": -0.91, "HSE06": -1.3, "DD-PBE0": -1.63, "HISS": -1.87, "HSE06, relaxed": -1.3}], "agreement": {"margin": 0.05, "all methods": {"on_each_member's_sign": {"agree": 4, "disagree": 0}, "on_each_pair's_order": {"agree": 3, "disagree": 1, "too_close_to_tell": 2}}, "r²SCAN against HSE06, relaxed": {"on_each_member's_sign": {"agree": 4, "disagree": 0}, "on_each_pair's_order": {"agree": 4, "disagree": 1, "too_close_to_tell": 1}, "mean_difference": 0.445, "mean_absolute_difference_as_percent_of_the_mean_size": 30.5, "mean_absolute_difference_in_changes_between_members_as_percent_of_their_mean_size": 74.8}, "HSE06 against HSE06, relaxed": {"on_each_member's_sign": {"agree": 4, "disagree": 0}, "on_each_pair's_order": {"agree": 5, "disagree": 0, "too_close_to_tell": 1}, "mean_difference": -0.045, "mean_absolute_difference_as_percent_of_the_mean_size": 3.1, "mean_absolute_difference_in_changes_between_members_as_percent_of_their_mean_size": 41.7}, "DD-PBE0 against HSE06, relaxed": {"on_each_member's_sign": {"agree": 4, "disagree": 0}, "on_each_pair's_order": {"agree": 5, "disagree": 0, "too_close_to_tell": 1}, "mean_difference": -0.387, "mean_absolute_difference_as_percent_of_the_mean_size": 26.6, "mean_absolute_difference_in_changes_between_members_as_percent_of_their_mean_size": 51.3}, "HISS against HSE06, relaxed": {"on_each_member's_sign": {"agree": 4, "disagree": 0}, "on_each_pair's_order": {"agree": 5, "disagree": 0, "too_close_to_tell": 1}, "mean_difference": -0.61, "mean_absolute_difference_as_percent_of_the_mean_size": 41.9, "mean_absolute_difference_in_changes_between_members_as_percent_of_their_mean_size": 69.6}}}, {"quantity": "the level (+2/0) over the valence edge, in eV", "methods_and_checks": ["Plane-wave PAW DFT in our DFT code, in periodic amorphous cells of about 72 metal atoms that a learned potential quenched and r²SCAN relaxed. r²SCAN found the structures, and the hybrids are single points there. DD-PBE0 has 1/ε∞ of exact exchange, and HISS is a double range-separated hybrid. Each site is an O that was chosen for having the largest share of its cell's highest filled level in r²SCAN. \"HSE06, relaxed\" is no single point, but has each structure converged again in HSE06. At each charge DFT relaxed starting structures about the site. Where a first round of those gave a form of the wanted sort, with an even number of electrons, a learned potential proposed more. The lowest form of that sort was taken, which needn't be the lowest in the cell. Where hops were searched, it then settled, step by step, into any lower minimum that it reaches with its charge kept, either over less than 0.2 eV or, if that minimum is no hop away, by a way no higher than its lowest hop. The film wasn't annealed about it. No atom comes or goes, and charge 0 is the perfect film. At +2 two O are bonded, as a peroxide. The first starts lay within about 3.5 Å of the chosen O, and were followed wherever they relaxed to. At +1 one hole is trapped, within 4.2 Å of the chosen O, and may lie on other atoms. A single hole counts as trapped if two atoms have at least 0.45 of its spin in r²SCAN, by Hirshfeld's moments. r²SCAN tends to spread a hole, and to distort the film too little about it. It may find none where a hybrid would, and the hybrids' single points may bind one too weakly. That, or a missed form, would make the correlation energy U too low. So a hole was also relaxed in HSE06 directly, with the metals pushed back from one O near the defect, and the spin set there. It began from r²SCAN's lowest minimum, or from the form with no hole, and r²SCAN's starts may include its result. In \"HSE06, relaxed\", levels and comparisons between sites take the lower of the two forms, unless that hole went over 4.2 Å away. Where it's over 0.1 eV the lower, those comparisons leave out the other methods' values that involve this charge, as a film's means always do. They leave out those values in every method where HSE06's hole didn't stay at the defect, and r²SCAN's lies over 0.2 eV above one that spread or went elsewhere. A formation energy has the Fermi level at the same method's conduction edge and has Kumagai and Oba's correction for a charge's images. A level (q/q′) is the Fermi level at which those charges' lowest forms tie. Unless they say otherwise, levels are counted from the same method's conduction edge in the perfect cell, with its atoms at rest, so a positive one is in the band. The valence edge is that cell's highest filled level, and a level under it means that the holes would rather be in the band. Two charges' forms may lie at different places, and what is calculated from both then includes the energy of that move. A site that has no such form, as one that traps nothing, has no value. At 30 sites of ten such defects in three compositions, r²SCAN's search was repeated with up to twice the starts and other random shakes. Of their 55 forms, 51 kept their energy within 0.05 eV. The other four differed by 0.3 to 0.5 eV (20 to 35% of r²SCAN's mean gap), two each way, so a search can miss a lower form. In cells four times as large, relaxed again in r²SCAN at the lower cutoff and with no new search, 55 formation energies moved by 0.13 eV, and 39 levels by 0.12 (root mean squares; both about 9% of that gap). Those of charged added O, of two holes and of two trapped electrons moved by up to 0.5. One lone hole spread further there. At the same structures, 16 r²SCAN levels differed in VASP by 0.04 eV, and 47 formation energies by 0.08 (root mean squares; 3 and 6% of that gap). From each method's conduction edge, 27 two-electron levels of added O, and of N, F or Cl in an O's place, lay on average 0.60 eV higher in r²SCAN than in the RPA with G₀W₀'s edge, and 0.42 higher in HSE06 (20 and 14% of G₀W₀'s gap). DD-PBE0's and HISS's differed from the RPA's by 2 and 4% of it (root mean squares). No energy or level of this defect in an amorphous film was compared with a measurement, so those and their trends with composition are unchecked. We found no sound measured energy of a peroxide of In, Ga or Zn. In crystals, the enthalpies of making Li₂O₂, SrO₂ and BaO₂ from their metals' oxides and O₂ were compared with measured ones, at 298 K and with r²SCAN's harmonic modes. HSE06's were too high by 0.29 eV for each added O (a root mean square; 49% of their size), which misses our bar of 0.2 eV, DD-PBE0's by 49%, HISS's by 41% and r²SCAN's by 27%. HSE06's changes between metals were off by 17% of the measured changes, within our bar of 50%. In crystalline β-Ga₂O₃ a spin resonance is put down to a hole that traps itself on one O, though that is disputed. r²SCAN's search found none there, which is a miss. HSE06's direct relaxation was added after that, and so doesn't count, but traps one, with its level 0.14 eV (3% of the gap) over the valence edge. HSE06's gap of amorphous InGaZnO₄ is 21% under measured ones, and DD-PBE0's and HISS's are 8 to 9% over."], "members": [{"member": "cell 1, site 95", "note": "Its defect led to a lower form of the cell.", "r²SCAN": 0.07, "HSE06": 0.99, "DD-PBE0": 1.4, "HISS": 1.46, "HSE06, relaxed": 1.02}, {"member": "cell 2, site 98", "r²SCAN": -0.13, "HSE06": 0.78, "DD-PBE0": 1.19, "HISS": 1.24, "HSE06, relaxed": 0.81}, {"member": "cell 3, site 101", "r²SCAN": -0.25, "HSE06": 0.69, "DD-PBE0": 1.1, "HISS": 1.14, "HSE06, relaxed": 0.7}, {"member": "cell 4, site 125", "note": "Its defect led to a lower form of the cell.", "r²SCAN": -0.2, "HSE06": 0.75, "DD-PBE0": 1.17, "HISS": 1.19, "HSE06, relaxed": 0.82}, {"member": "cell 5, site 87", "r²SCAN": -0.09, "HSE06": 0.86, "DD-PBE0": 1.28, "HISS": 1.35, "HSE06, relaxed": 0.87}, {"member": "cell 6, site 166", "r²SCAN": 0.12, "HSE06": 1.05, "DD-PBE0": 1.47, "HISS": 1.53, "HSE06, relaxed": 1.05}], "agreement": {"margin": 0.05, "all methods": {"on_each_member's_sign": {"agree": 2, "disagree": 4}, "on_each_pair's_order": {"agree": 10, "disagree": 0, "too_close_to_tell": 5}}, "HSE06 against r²SCAN": {"on_each_member's_sign": {"agree": 2, "disagree": 4}, "on_each_pair's_order": {"agree": 11, "disagree": 0, "too_close_to_tell": 4}, "mean_difference": 0.933, "mean_absolute_difference_as_percent_of_the_mean_size": 651.2, "mean_absolute_difference_in_changes_between_members_as_percent_of_their_mean_size": 11.1}, "DD-PBE0 against r²SCAN": {"on_each_member's_sign": {"agree": 2, "disagree": 4}, "on_each_pair's_order": {"agree": 11, "disagree": 0, "too_close_to_tell": 4}, "mean_difference": 1.35, "mean_absolute_difference_as_percent_of_the_mean_size": 940.7, "mean_absolute_difference_in_changes_between_members_as_percent_of_their_mean_size": 13.7}, "HISS against r²SCAN": {"on_each_member's_sign": {"agree": 2, "disagree": 4}, "on_each_pair's_order": {"agree": 11, "disagree": 0, "too_close_to_tell": 4}, "mean_difference": 1.4, "mean_absolute_difference_as_percent_of_the_mean_size": 975.6, "mean_absolute_difference_in_changes_between_members_as_percent_of_their_mean_size": 15.2}, "HSE06, relaxed against r²SCAN": {"on_each_member's_sign": {"agree": 2, "disagree": 4}, "on_each_pair's_order": {"agree": 10, "disagree": 0, "too_close_to_tell": 5}, "mean_difference": 0.958, "mean_absolute_difference_as_percent_of_the_mean_size": 668.6, "mean_absolute_difference_in_changes_between_members_as_percent_of_their_mean_size": 18.9}}}, {"quantity": "the level (+2/+1) over the valence edge, in eV", "methods_and_checks": ["Plane-wave PAW DFT in our DFT code, in periodic amorphous cells of about 72 metal atoms that a learned potential quenched and r²SCAN relaxed. r²SCAN found the structures, and the hybrids are single points there. DD-PBE0 has 1/ε∞ of exact exchange, and HISS is a double range-separated hybrid. Each site is an O that was chosen for having the largest share of its cell's highest filled level in r²SCAN. \"HSE06, relaxed\" is no single point, but has each structure converged again in HSE06. At each charge DFT relaxed starting structures about the site. Where a first round of those gave a form of the wanted sort, with an even number of electrons, a learned potential proposed more. The lowest form of that sort was taken, which needn't be the lowest in the cell. Where hops were searched, it then settled, step by step, into any lower minimum that it reaches with its charge kept, either over less than 0.2 eV or, if that minimum is no hop away, by a way no higher than its lowest hop. The film wasn't annealed about it. No atom comes or goes, and charge 0 is the perfect film. At +2 two O are bonded, as a peroxide. The first starts lay within about 3.5 Å of the chosen O, and were followed wherever they relaxed to. At +1 one hole is trapped, within 4.2 Å of the chosen O, and may lie on other atoms. A single hole counts as trapped if two atoms have at least 0.45 of its spin in r²SCAN, by Hirshfeld's moments. r²SCAN tends to spread a hole, and to distort the film too little about it. It may find none where a hybrid would, and the hybrids' single points may bind one too weakly. That, or a missed form, would make the correlation energy U too low. So a hole was also relaxed in HSE06 directly, with the metals pushed back from one O near the defect, and the spin set there. It began from r²SCAN's lowest minimum, or from the form with no hole, and r²SCAN's starts may include its result. In \"HSE06, relaxed\", levels and comparisons between sites take the lower of the two forms, unless that hole went over 4.2 Å away. Where it's over 0.1 eV the lower, those comparisons leave out the other methods' values that involve this charge, as a film's means always do. They leave out those values in every method where HSE06's hole didn't stay at the defect, and r²SCAN's lies over 0.2 eV above one that spread or went elsewhere. A formation energy has the Fermi level at the same method's conduction edge and has Kumagai and Oba's correction for a charge's images. A level (q/q′) is the Fermi level at which those charges' lowest forms tie. Unless they say otherwise, levels are counted from the same method's conduction edge in the perfect cell, with its atoms at rest, so a positive one is in the band. The valence edge is that cell's highest filled level, and a level under it means that the holes would rather be in the band. Two charges' forms may lie at different places, and what is calculated from both then includes the energy of that move. A site that has no such form, as one that traps nothing, has no value. At 30 sites of ten such defects in three compositions, r²SCAN's search was repeated with up to twice the starts and other random shakes. Of their 55 forms, 51 kept their energy within 0.05 eV. The other four differed by 0.3 to 0.5 eV (20 to 35% of r²SCAN's mean gap), two each way, so a search can miss a lower form. In cells four times as large, relaxed again in r²SCAN at the lower cutoff and with no new search, 55 formation energies moved by 0.13 eV, and 39 levels by 0.12 (root mean squares; both about 9% of that gap). Those of charged added O, of two holes and of two trapped electrons moved by up to 0.5. One lone hole spread further there. At the same structures, 16 r²SCAN levels differed in VASP by 0.04 eV, and 47 formation energies by 0.08 (root mean squares; 3 and 6% of that gap). From each method's conduction edge, 27 two-electron levels of added O, and of N, F or Cl in an O's place, lay on average 0.60 eV higher in r²SCAN than in the RPA with G₀W₀'s edge, and 0.42 higher in HSE06 (20 and 14% of G₀W₀'s gap). DD-PBE0's and HISS's differed from the RPA's by 2 and 4% of it (root mean squares). No energy or level of this defect in an amorphous film was compared with a measurement, so those and their trends with composition are unchecked. We found no sound measured energy of a peroxide of In, Ga or Zn. In crystals, the enthalpies of making Li₂O₂, SrO₂ and BaO₂ from their metals' oxides and O₂ were compared with measured ones, at 298 K and with r²SCAN's harmonic modes. HSE06's were too high by 0.29 eV for each added O (a root mean square; 49% of their size), which misses our bar of 0.2 eV, DD-PBE0's by 49%, HISS's by 41% and r²SCAN's by 27%. HSE06's changes between metals were off by 17% of the measured changes, within our bar of 50%. In crystalline β-Ga₂O₃ a spin resonance is put down to a hole that traps itself on one O, though that is disputed. r²SCAN's search found none there, which is a miss. HSE06's direct relaxation was added after that, and so doesn't count, but traps one, with its level 0.14 eV (3% of the gap) over the valence edge. HSE06's gap of amorphous InGaZnO₄ is 21% under measured ones, and DD-PBE0's and HISS's are 8 to 9% over."], "members": [{"member": "cell 1, site 95", "note": "Its defect led to a lower form of the cell.", "r²SCAN": 0.19, "HSE06": 1.33, "DD-PBE0": 1.74, "HISS": 1.8, "HSE06, relaxed": 1.33}, {"member": "cell 2, site 98", "HSE06, relaxed": 1.35}, {"member": "cell 3, site 101", "HSE06, relaxed": 0.76}, {"member": "cell 4, site 125", "note": "Its defect led to a lower form of the cell. Its charges' forms lie 8.1 Å apart.", "r²SCAN": -0.36, "HSE06": 1.1, "DD-PBE0": 1.53, "HISS": 1.64, "HSE06, relaxed": 0.93}, {"member": "cell 5, site 87", "note": "Its charges' forms lie 2.7 Å apart.", "r²SCAN": -0.13, "HSE06": 1.32, "DD-PBE0": 1.76, "HISS": 2.03, "HSE06, relaxed": 1.24}, {"member": "cell 6, site 166", "r²SCAN": 0.07, "HSE06": 1.26, "DD-PBE0": 1.69, "HISS": 1.85, "HSE06, relaxed": 1.24}], "agreement": {"margin": 0.05, "all methods": {"on_each_member's_sign": {"agree": 2, "disagree": 2}, "on_each_pair's_order": {"agree": 3, "disagree": 2, "too_close_to_tell": 1}}, "r²SCAN against HSE06, relaxed": {"on_each_member's_sign": {"agree": 2, "disagree": 2}, "on_each_pair's_order": {"agree": 5, "disagree": 0, "too_close_to_tell": 1}, "mean_difference": -1.24, "mean_absolute_difference_as_percent_of_the_mean_size": 104.9, "mean_absolute_difference_in_changes_between_members_as_percent_of_their_mean_size": 67.5}, "HSE06 against HSE06, relaxed": {"on_each_member's_sign": {"agree": 4, "disagree": 0}, "on_each_pair's_order": {"agree": 4, "disagree": 0, "too_close_to_tell": 2}, "mean_difference": 0.0675, "mean_absolute_difference_as_percent_of_the_mean_size": 5.7, "mean_absolute_difference_in_changes_between_members_as_percent_of_their_mean_size": 47.5}, "DD-PBE0 against HSE06, relaxed": {"on_each_member's_sign": {"agree": 4, "disagree": 0}, "on_each_pair's_order": {"agree": 3, "disagree": 0, "too_close_to_tell": 3}, "mean_difference": 0.495, "mean_absolute_difference_as_percent_of_the_mean_size": 41.8, "mean_absolute_difference_in_changes_between_members_as_percent_of_their_mean_size": 53.3}, "HISS against HSE06, relaxed": {"on_each_member's_sign": {"agree": 4, "disagree": 0}, "on_each_pair's_order": {"agree": 3, "disagree": 1, "too_close_to_tell": 2}, "mean_difference": 0.645, "mean_absolute_difference_as_percent_of_the_mean_size": 54.4, "mean_absolute_difference_in_changes_between_members_as_percent_of_their_mean_size": 88.3}}}, {"quantity": "the level (+1/0) over the valence edge, in eV", "methods_and_checks": ["Plane-wave PAW DFT in our DFT code, in periodic amorphous cells of about 72 metal atoms that a learned potential quenched and r²SCAN relaxed. r²SCAN found the structures, and the hybrids are single points there. DD-PBE0 has 1/ε∞ of exact exchange, and HISS is a double range-separated hybrid. Each site is an O that was chosen for having the largest share of its cell's highest filled level in r²SCAN. \"HSE06, relaxed\" is no single point, but has each structure converged again in HSE06. At each charge DFT relaxed starting structures about the site. Where a first round of those gave a form of the wanted sort, with an even number of electrons, a learned potential proposed more. The lowest form of that sort was taken, which needn't be the lowest in the cell. Where hops were searched, it then settled, step by step, into any lower minimum that it reaches with its charge kept, either over less than 0.2 eV or, if that minimum is no hop away, by a way no higher than its lowest hop. The film wasn't annealed about it. No atom comes or goes, and charge 0 is the perfect film. At +2 two O are bonded, as a peroxide. The first starts lay within about 3.5 Å of the chosen O, and were followed wherever they relaxed to. At +1 one hole is trapped, within 4.2 Å of the chosen O, and may lie on other atoms. A single hole counts as trapped if two atoms have at least 0.45 of its spin in r²SCAN, by Hirshfeld's moments. r²SCAN tends to spread a hole, and to distort the film too little about it. It may find none where a hybrid would, and the hybrids' single points may bind one too weakly. That, or a missed form, would make the correlation energy U too low. So a hole was also relaxed in HSE06 directly, with the metals pushed back from one O near the defect, and the spin set there. It began from r²SCAN's lowest minimum, or from the form with no hole, and r²SCAN's starts may include its result. In \"HSE06, relaxed\", levels and comparisons between sites take the lower of the two forms, unless that hole went over 4.2 Å away. Where it's over 0.1 eV the lower, those comparisons leave out the other methods' values that involve this charge, as a film's means always do. They leave out those values in every method where HSE06's hole didn't stay at the defect, and r²SCAN's lies over 0.2 eV above one that spread or went elsewhere. A formation energy has the Fermi level at the same method's conduction edge and has Kumagai and Oba's correction for a charge's images. A level (q/q′) is the Fermi level at which those charges' lowest forms tie. Unless they say otherwise, levels are counted from the same method's conduction edge in the perfect cell, with its atoms at rest, so a positive one is in the band. The valence edge is that cell's highest filled level, and a level under it means that the holes would rather be in the band. Two charges' forms may lie at different places, and what is calculated from both then includes the energy of that move. A site that has no such form, as one that traps nothing, has no value. At 30 sites of ten such defects in three compositions, r²SCAN's search was repeated with up to twice the starts and other random shakes. Of their 55 forms, 51 kept their energy within 0.05 eV. The other four differed by 0.3 to 0.5 eV (20 to 35% of r²SCAN's mean gap), two each way, so a search can miss a lower form. In cells four times as large, relaxed again in r²SCAN at the lower cutoff and with no new search, 55 formation energies moved by 0.13 eV, and 39 levels by 0.12 (root mean squares; both about 9% of that gap). Those of charged added O, of two holes and of two trapped electrons moved by up to 0.5. One lone hole spread further there. At the same structures, 16 r²SCAN levels differed in VASP by 0.04 eV, and 47 formation energies by 0.08 (root mean squares; 3 and 6% of that gap). From each method's conduction edge, 27 two-electron levels of added O, and of N, F or Cl in an O's place, lay on average 0.60 eV higher in r²SCAN than in the RPA with G₀W₀'s edge, and 0.42 higher in HSE06 (20 and 14% of G₀W₀'s gap). DD-PBE0's and HISS's differed from the RPA's by 2 and 4% of it (root mean squares). No energy or level of this defect in an amorphous film was compared with a measurement, so those and their trends with composition are unchecked. We found no sound measured energy of a peroxide of In, Ga or Zn. In crystals, the enthalpies of making Li₂O₂, SrO₂ and BaO₂ from their metals' oxides and O₂ were compared with measured ones, at 298 K and with r²SCAN's harmonic modes. HSE06's were too high by 0.29 eV for each added O (a root mean square; 49% of their size), which misses our bar of 0.2 eV, DD-PBE0's by 49%, HISS's by 41% and r²SCAN's by 27%. HSE06's changes between metals were off by 17% of the measured changes, within our bar of 50%. In crystalline β-Ga₂O₃ a spin resonance is put down to a hole that traps itself on one O, though that is disputed. r²SCAN's search found none there, which is a miss. HSE06's direct relaxation was added after that, and so doesn't count, but traps one, with its level 0.14 eV (3% of the gap) over the valence edge. HSE06's gap of amorphous InGaZnO₄ is 21% under measured ones, and DD-PBE0's and HISS's are 8 to 9% over."], "members": [{"member": "cell 1, site 95", "note": "Its defect led to a lower form of the cell.", "r²SCAN": -0.06, "HSE06": 0.66, "DD-PBE0": 1.07, "HISS": 1.12, "HSE06, relaxed": 0.71}, {"member": "cell 2, site 98", "HSE06, relaxed": 0.26}, {"member": "cell 3, site 101", "HSE06, relaxed": 0.64}, {"member": "cell 4, site 125", "note": "Its defect led to a lower form of the cell.", "r²SCAN": -0.03, "HSE06": 0.41, "DD-PBE0": 0.8, "HISS": 0.74, "HSE06, relaxed": 0.71}, {"member": "cell 5, site 87", "r²SCAN": -0.05, "HSE06": 0.4, "DD-PBE0": 0.79, "HISS": 0.67, "HSE06, relaxed": 0.5}, {"member": "cell 6, site 166", "r²SCAN": 0.17, "HSE06": 0.84, "DD-PBE0": 1.25, "HISS": 1.21, "HSE06, relaxed": 0.86}], "agreement": {"margin": 0.05, "all methods": {"on_each_member's_sign": {"agree": 1, "disagree": 1, "too_close_to_tell": 2}, "on_each_pair's_order": {"agree": 3, "disagree": 0, "too_close_to_tell": 3}}, "r²SCAN against HSE06, relaxed": {"on_each_member's_sign": {"agree": 1, "disagree": 1, "too_close_to_tell": 2}, "on_each_pair's_order": {"agree": 3, "disagree": 0, "too_close_to_tell": 3}, "mean_difference": -0.688, "mean_absolute_difference_as_percent_of_the_mean_size": 98.9, "mean_absolute_difference_in_changes_between_members_as_percent_of_their_mean_size": 65.7}, "HSE06 against HSE06, relaxed": {"on_each_member's_sign": {"agree": 4, "disagree": 0}, "on_each_pair's_order": {"agree": 4, "disagree": 0, "too_close_to_tell": 2}, "mean_difference": -0.117, "mean_absolute_difference_as_percent_of_the_mean_size": 16.9, "mean_absolute_difference_in_changes_between_members_as_percent_of_their_mean_size": 82.4}, "DD-PBE0 against HSE06, relaxed": {"on_each_member's_sign": {"agree": 4, "disagree": 0}, "on_each_pair's_order": {"agree": 4, "disagree": 0, "too_close_to_tell": 2}, "mean_difference": 0.283, "mean_absolute_difference_as_percent_of_the_mean_size": 40.6, "mean_absolute_difference_in_changes_between_members_as_percent_of_their_mean_size": 89.8}, "HISS against HSE06, relaxed": {"on_each_member's_sign": {"agree": 4, "disagree": 0}, "on_each_pair's_order": {"agree": 5, "disagree": 0, "too_close_to_tell": 1}, "mean_difference": 0.24, "mean_absolute_difference_as_percent_of_the_mean_size": 34.5, "mean_absolute_difference_in_changes_between_members_as_percent_of_their_mean_size": 122.2}}}, {"quantity": "the correlation energy U, which is the second electron's level less the first's, in eV", "methods_and_checks": ["Plane-wave PAW DFT in our DFT code, in periodic amorphous cells of about 72 metal atoms that a learned potential quenched and r²SCAN relaxed. r²SCAN found the structures, and the hybrids are single points there. DD-PBE0 has 1/ε∞ of exact exchange, and HISS is a double range-separated hybrid. Each site is an O that was chosen for having the largest share of its cell's highest filled level in r²SCAN. \"HSE06, relaxed\" is no single point, but has each structure converged again in HSE06. At each charge DFT relaxed starting structures about the site. Where a first round of those gave a form of the wanted sort, with an even number of electrons, a learned potential proposed more. The lowest form of that sort was taken, which needn't be the lowest in the cell. Where hops were searched, it then settled, step by step, into any lower minimum that it reaches with its charge kept, either over less than 0.2 eV or, if that minimum is no hop away, by a way no higher than its lowest hop. The film wasn't annealed about it. No atom comes or goes, and charge 0 is the perfect film. At +2 two O are bonded, as a peroxide. The first starts lay within about 3.5 Å of the chosen O, and were followed wherever they relaxed to. At +1 one hole is trapped, within 4.2 Å of the chosen O, and may lie on other atoms. A single hole counts as trapped if two atoms have at least 0.45 of its spin in r²SCAN, by Hirshfeld's moments. r²SCAN tends to spread a hole, and to distort the film too little about it. It may find none where a hybrid would, and the hybrids' single points may bind one too weakly. That, or a missed form, would make the correlation energy U too low. So a hole was also relaxed in HSE06 directly, with the metals pushed back from one O near the defect, and the spin set there. It began from r²SCAN's lowest minimum, or from the form with no hole, and r²SCAN's starts may include its result. In \"HSE06, relaxed\", levels and comparisons between sites take the lower of the two forms, unless that hole went over 4.2 Å away. Where it's over 0.1 eV the lower, those comparisons leave out the other methods' values that involve this charge, as a film's means always do. They leave out those values in every method where HSE06's hole didn't stay at the defect, and r²SCAN's lies over 0.2 eV above one that spread or went elsewhere. A formation energy has the Fermi level at the same method's conduction edge and has Kumagai and Oba's correction for a charge's images. A level (q/q′) is the Fermi level at which those charges' lowest forms tie. Unless they say otherwise, levels are counted from the same method's conduction edge in the perfect cell, with its atoms at rest, so a positive one is in the band. The valence edge is that cell's highest filled level, and a level under it means that the holes would rather be in the band. Two charges' forms may lie at different places, and what is calculated from both then includes the energy of that move. A site that has no such form, as one that traps nothing, has no value. At 30 sites of ten such defects in three compositions, r²SCAN's search was repeated with up to twice the starts and other random shakes. Of their 55 forms, 51 kept their energy within 0.05 eV. The other four differed by 0.3 to 0.5 eV (20 to 35% of r²SCAN's mean gap), two each way, so a search can miss a lower form. In cells four times as large, relaxed again in r²SCAN at the lower cutoff and with no new search, 55 formation energies moved by 0.13 eV, and 39 levels by 0.12 (root mean squares; both about 9% of that gap). Those of charged added O, of two holes and of two trapped electrons moved by up to 0.5. One lone hole spread further there. At the same structures, 16 r²SCAN levels differed in VASP by 0.04 eV, and 47 formation energies by 0.08 (root mean squares; 3 and 6% of that gap). From each method's conduction edge, 27 two-electron levels of added O, and of N, F or Cl in an O's place, lay on average 0.60 eV higher in r²SCAN than in the RPA with G₀W₀'s edge, and 0.42 higher in HSE06 (20 and 14% of G₀W₀'s gap). DD-PBE0's and HISS's differed from the RPA's by 2 and 4% of it (root mean squares). No energy or level of this defect in an amorphous film was compared with a measurement, so those and their trends with composition are unchecked. We found no sound measured energy of a peroxide of In, Ga or Zn. In crystals, the enthalpies of making Li₂O₂, SrO₂ and BaO₂ from their metals' oxides and O₂ were compared with measured ones, at 298 K and with r²SCAN's harmonic modes. HSE06's were too high by 0.29 eV for each added O (a root mean square; 49% of their size), which misses our bar of 0.2 eV, DD-PBE0's by 49%, HISS's by 41% and r²SCAN's by 27%. HSE06's changes between metals were off by 17% of the measured changes, within our bar of 50%. In crystalline β-Ga₂O₃ a spin resonance is put down to a hole that traps itself on one O, though that is disputed. r²SCAN's search found none there, which is a miss. HSE06's direct relaxation was added after that, and so doesn't count, but traps one, with its level 0.14 eV (3% of the gap) over the valence edge. HSE06's gap of amorphous InGaZnO₄ is 21% under measured ones, and DD-PBE0's and HISS's are 8 to 9% over."], "members": [{"member": "cell 1, site 95", "note": "Its defect led to a lower form of the cell.", "r²SCAN": -0.25, "HSE06": -0.66, "DD-PBE0": -0.67, "HISS": -0.68, "HSE06, relaxed": -0.62}, {"member": "cell 2, site 98", "HSE06, relaxed": -1.09}, {"member": "cell 3, site 101", "HSE06, relaxed": -0.11}, {"member": "cell 4, site 125", "note": "Its defect led to a lower form of the cell. Its charges' forms lie 8.1 Å apart.", "r²SCAN": 0.33, "HSE06": -0.69, "DD-PBE0": -0.74, "HISS": -0.9, "HSE06, relaxed": -0.22}, {"member": "cell 5, site 87", "note": "Its charges' forms lie 2.7 Å apart.", "r²SCAN": 0.08, "HSE06": -0.92, "DD-PBE0": -0.96, "HISS": -1.36, "HSE06, relaxed": -0.74}, {"member": "cell 6, site 166", "r²SCAN": 0.1, "HSE06": -0.42, "DD-PBE0": -0.44, "HISS": -0.64, "HSE06, relaxed": -0.38}], "agreement": {"margin": 0.05, "all methods": {"on_each_member's_sign": {"agree": 1, "disagree": 3}, "on_each_pair's_order": {"agree": 1, "disagree": 3, "too_close_to_tell": 2}}, "r²SCAN against HSE06, relaxed": {"on_each_member's_sign": {"agree": 1, "disagree": 3}, "on_each_pair's_order": {"agree": 4, "disagree": 1, "too_close_to_tell": 1}, "mean_difference": 0.555, "mean_absolute_difference_as_percent_of_the_mean_size": 113.3, "mean_absolute_difference_in_changes_between_members_as_percent_of_their_mean_size": 78.9}, "HSE06 against HSE06, relaxed": {"on_each_member's_sign": {"agree": 4, "disagree": 0}, "on_each_pair's_order": {"agree": 4, "disagree": 1, "too_close_to_tell": 1}, "mean_difference": -0.182, "mean_absolute_difference_as_percent_of_the_mean_size": 37.2, "mean_absolute_difference_in_changes_between_members_as_percent_of_their_mean_size": 79.4}, "DD-PBE0 against HSE06, relaxed": {"on_each_member's_sign": {"agree": 4, "disagree": 0}, "on_each_pair's_order": {"agree": 4, "disagree": 2}, "mean_difference": -0.213, "mean_absolute_difference_as_percent_of_the_mean_size": 43.4, "mean_absolute_difference_in_changes_between_members_as_percent_of_their_mean_size": 87.2}, "HISS against HSE06, relaxed": {"on_each_member's_sign": {"agree": 4, "disagree": 0}, "on_each_pair's_order": {"agree": 3, "disagree": 2, "too_close_to_tell": 1}, "mean_difference": -0.405, "mean_absolute_difference_as_percent_of_the_mean_size": 82.7, "mean_absolute_difference_in_changes_between_members_as_percent_of_their_mean_size": 123.3}}}, {"quantity": "the formation energy at charge +2, in eV", "methods_and_checks": ["Plane-wave PAW DFT in our DFT code, in periodic amorphous cells of about 72 metal atoms that a learned potential quenched and r²SCAN relaxed. r²SCAN found the structures, and the hybrids are single points there. DD-PBE0 has 1/ε∞ of exact exchange, and HISS is a double range-separated hybrid. Each site is an O that was chosen for having the largest share of its cell's highest filled level in r²SCAN. \"HSE06, relaxed\" is no single point, but has each structure converged again in HSE06. At each charge DFT relaxed starting structures about the site. Where a first round of those gave a form of the wanted sort, with an even number of electrons, a learned potential proposed more. The lowest form of that sort was taken, which needn't be the lowest in the cell. Where hops were searched, it then settled, step by step, into any lower minimum that it reaches with its charge kept, either over less than 0.2 eV or, if that minimum is no hop away, by a way no higher than its lowest hop. The film wasn't annealed about it. No atom comes or goes, and charge 0 is the perfect film. At +2 two O are bonded, as a peroxide. The first starts lay within about 3.5 Å of the chosen O, and were followed wherever they relaxed to. At +1 one hole is trapped, within 4.2 Å of the chosen O, and may lie on other atoms. A single hole counts as trapped if two atoms have at least 0.45 of its spin in r²SCAN, by Hirshfeld's moments. r²SCAN tends to spread a hole, and to distort the film too little about it. It may find none where a hybrid would, and the hybrids' single points may bind one too weakly. That, or a missed form, would make the correlation energy U too low. So a hole was also relaxed in HSE06 directly, with the metals pushed back from one O near the defect, and the spin set there. It began from r²SCAN's lowest minimum, or from the form with no hole, and r²SCAN's starts may include its result. In \"HSE06, relaxed\", levels and comparisons between sites take the lower of the two forms, unless that hole went over 4.2 Å away. Where it's over 0.1 eV the lower, those comparisons leave out the other methods' values that involve this charge, as a film's means always do. They leave out those values in every method where HSE06's hole didn't stay at the defect, and r²SCAN's lies over 0.2 eV above one that spread or went elsewhere. A formation energy has the Fermi level at the same method's conduction edge and has Kumagai and Oba's correction for a charge's images. A level (q/q′) is the Fermi level at which those charges' lowest forms tie. Unless they say otherwise, levels are counted from the same method's conduction edge in the perfect cell, with its atoms at rest, so a positive one is in the band. The valence edge is that cell's highest filled level, and a level under it means that the holes would rather be in the band. Two charges' forms may lie at different places, and what is calculated from both then includes the energy of that move. A site that has no such form, as one that traps nothing, has no value. At 30 sites of ten such defects in three compositions, r²SCAN's search was repeated with up to twice the starts and other random shakes. Of their 55 forms, 51 kept their energy within 0.05 eV. The other four differed by 0.3 to 0.5 eV (20 to 35% of r²SCAN's mean gap), two each way, so a search can miss a lower form. In cells four times as large, relaxed again in r²SCAN at the lower cutoff and with no new search, 55 formation energies moved by 0.13 eV, and 39 levels by 0.12 (root mean squares; both about 9% of that gap). Those of charged added O, of two holes and of two trapped electrons moved by up to 0.5. One lone hole spread further there. At the same structures, 16 r²SCAN levels differed in VASP by 0.04 eV, and 47 formation energies by 0.08 (root mean squares; 3 and 6% of that gap). From each method's conduction edge, 27 two-electron levels of added O, and of N, F or Cl in an O's place, lay on average 0.60 eV higher in r²SCAN than in the RPA with G₀W₀'s edge, and 0.42 higher in HSE06 (20 and 14% of G₀W₀'s gap). DD-PBE0's and HISS's differed from the RPA's by 2 and 4% of it (root mean squares). No energy or level of this defect in an amorphous film was compared with a measurement, so those and their trends with composition are unchecked. We found no sound measured energy of a peroxide of In, Ga or Zn. In crystals, the enthalpies of making Li₂O₂, SrO₂ and BaO₂ from their metals' oxides and O₂ were compared with measured ones, at 298 K and with r²SCAN's harmonic modes. HSE06's were too high by 0.29 eV for each added O (a root mean square; 49% of their size), which misses our bar of 0.2 eV, DD-PBE0's by 49%, HISS's by 41% and r²SCAN's by 27%. HSE06's changes between metals were off by 17% of the measured changes, within our bar of 50%. In crystalline β-Ga₂O₃ a spin resonance is put down to a hole that traps itself on one O, though that is disputed. r²SCAN's search found none there, which is a miss. HSE06's direct relaxation was added after that, and so doesn't count, but traps one, with its level 0.14 eV (3% of the gap) over the valence edge. HSE06's gap of amorphous InGaZnO₄ is 21% under measured ones, and DD-PBE0's and HISS's are 8 to 9% over."], "members": [{"member": "cell 1, site 95", "note": "Its defect led to a lower form of the cell.", "r²SCAN": 2.18, "HSE06": 2.44, "DD-PBE0": 3.09, "HISS": 3.39, "HSE06, relaxed": 2.47}, {"member": "cell 2, site 98", "r²SCAN": 2.62, "HSE06": 2.91, "DD-PBE0": 3.56, "HISS": 3.77, "HSE06, relaxed": 2.95}, {"member": "cell 3, site 101", "r²SCAN": 2.44, "HSE06": 2.7, "DD-PBE0": 3.35, "HISS": 3.6, "HSE06, relaxed": 2.76}, {"member": "cell 4, site 125", "note": "Its defect led to a lower form of the cell.", "r²SCAN": 2.11, "HSE06": 2.34, "DD-PBE0": 2.99, "HISS": 3.24, "HSE06, relaxed": 2.5}, {"member": "cell 5, site 87", "r²SCAN": 2.15, "HSE06": 2.39, "DD-PBE0": 3.04, "HISS": 3.23, "HSE06, relaxed": 2.5}, {"member": "cell 6, site 166", "r²SCAN": 1.91, "HSE06": 2.17, "DD-PBE0": 2.82, "HISS": 3.09, "HSE06, relaxed": 2.22}], "agreement": {"margin": 0.05, "all methods": {"on_each_member's_sign": {"agree": 6, "disagree": 0}, "on_each_pair's_order": {"agree": 12, "disagree": 0, "too_close_to_tell": 3}}, "HSE06 against r²SCAN": {"on_each_member's_sign": {"agree": 6, "disagree": 0}, "on_each_pair's_order": {"agree": 13, "disagree": 0, "too_close_to_tell": 2}, "mean_difference": 0.257, "mean_absolute_difference_as_percent_of_the_mean_size": 11.5, "mean_absolute_difference_in_changes_between_members_as_percent_of_their_mean_size": 7.9}, "DD-PBE0 against r²SCAN": {"on_each_member's_sign": {"agree": 6, "disagree": 0}, "on_each_pair's_order": {"agree": 13, "disagree": 0, "too_close_to_tell": 2}, "mean_difference": 0.907, "mean_absolute_difference_as_percent_of_the_mean_size": 40.6, "mean_absolute_difference_in_changes_between_members_as_percent_of_their_mean_size": 7.9}, "HISS against r²SCAN": {"on_each_member's_sign": {"agree": 6, "disagree": 0}, "on_each_pair's_order": {"agree": 13, "disagree": 0, "too_close_to_tell": 2}, "mean_difference": 1.15, "mean_absolute_difference_as_percent_of_the_mean_size": 51.5, "mean_absolute_difference_in_changes_between_members_as_percent_of_their_mean_size": 17.7}, "HSE06, relaxed against r²SCAN": {"on_each_member's_sign": {"agree": 6, "disagree": 0}, "on_each_pair's_order": {"agree": 12, "disagree": 0, "too_close_to_tell": 3}, "mean_difference": 0.332, "mean_absolute_difference_as_percent_of_the_mean_size": 14.8, "mean_absolute_difference_in_changes_between_members_as_percent_of_their_mean_size": 13.8}}}, {"quantity": "the formation energy at charge +1, in eV", "methods_and_checks": ["Plane-wave PAW DFT in our DFT code, in periodic amorphous cells of about 72 metal atoms that a learned potential quenched and r²SCAN relaxed. r²SCAN found the structures, and the hybrids are single points there. DD-PBE0 has 1/ε∞ of exact exchange, and HISS is a double range-separated hybrid. Each site is an O that was chosen for having the largest share of its cell's highest filled level in r²SCAN. \"HSE06, relaxed\" is no single point, but has each structure converged again in HSE06. At each charge DFT relaxed starting structures about the site. Where a first round of those gave a form of the wanted sort, with an even number of electrons, a learned potential proposed more. The lowest form of that sort was taken, which needn't be the lowest in the cell. Where hops were searched, it then settled, step by step, into any lower minimum that it reaches with its charge kept, either over less than 0.2 eV or, if that minimum is no hop away, by a way no higher than its lowest hop. The film wasn't annealed about it. No atom comes or goes, and charge 0 is the perfect film. At +2 two O are bonded, as a peroxide. The first starts lay within about 3.5 Å of the chosen O, and were followed wherever they relaxed to. At +1 one hole is trapped, within 4.2 Å of the chosen O, and may lie on other atoms. A single hole counts as trapped if two atoms have at least 0.45 of its spin in r²SCAN, by Hirshfeld's moments. r²SCAN tends to spread a hole, and to distort the film too little about it. It may find none where a hybrid would, and the hybrids' single points may bind one too weakly. That, or a missed form, would make the correlation energy U too low. So a hole was also relaxed in HSE06 directly, with the metals pushed back from one O near the defect, and the spin set there. It began from r²SCAN's lowest minimum, or from the form with no hole, and r²SCAN's starts may include its result. In \"HSE06, relaxed\", levels and comparisons between sites take the lower of the two forms, unless that hole went over 4.2 Å away. Where it's over 0.1 eV the lower, those comparisons leave out the other methods' values that involve this charge, as a film's means always do. They leave out those values in every method where HSE06's hole didn't stay at the defect, and r²SCAN's lies over 0.2 eV above one that spread or went elsewhere. A formation energy has the Fermi level at the same method's conduction edge and has Kumagai and Oba's correction for a charge's images. A level (q/q′) is the Fermi level at which those charges' lowest forms tie. Unless they say otherwise, levels are counted from the same method's conduction edge in the perfect cell, with its atoms at rest, so a positive one is in the band. The valence edge is that cell's highest filled level, and a level under it means that the holes would rather be in the band. Two charges' forms may lie at different places, and what is calculated from both then includes the energy of that move. A site that has no such form, as one that traps nothing, has no value. At 30 sites of ten such defects in three compositions, r²SCAN's search was repeated with up to twice the starts and other random shakes. Of their 55 forms, 51 kept their energy within 0.05 eV. The other four differed by 0.3 to 0.5 eV (20 to 35% of r²SCAN's mean gap), two each way, so a search can miss a lower form. In cells four times as large, relaxed again in r²SCAN at the lower cutoff and with no new search, 55 formation energies moved by 0.13 eV, and 39 levels by 0.12 (root mean squares; both about 9% of that gap). Those of charged added O, of two holes and of two trapped electrons moved by up to 0.5. One lone hole spread further there. At the same structures, 16 r²SCAN levels differed in VASP by 0.04 eV, and 47 formation energies by 0.08 (root mean squares; 3 and 6% of that gap). From each method's conduction edge, 27 two-electron levels of added O, and of N, F or Cl in an O's place, lay on average 0.60 eV higher in r²SCAN than in the RPA with G₀W₀'s edge, and 0.42 higher in HSE06 (20 and 14% of G₀W₀'s gap). DD-PBE0's and HISS's differed from the RPA's by 2 and 4% of it (root mean squares). No energy or level of this defect in an amorphous film was compared with a measurement, so those and their trends with composition are unchecked. We found no sound measured energy of a peroxide of In, Ga or Zn. In crystals, the enthalpies of making Li₂O₂, SrO₂ and BaO₂ from their metals' oxides and O₂ were compared with measured ones, at 298 K and with r²SCAN's harmonic modes. HSE06's were too high by 0.29 eV for each added O (a root mean square; 49% of their size), which misses our bar of 0.2 eV, DD-PBE0's by 49%, HISS's by 41% and r²SCAN's by 27%. HSE06's changes between metals were off by 17% of the measured changes, within our bar of 50%. In crystalline β-Ga₂O₃ a spin resonance is put down to a hole that traps itself on one O, though that is disputed. r²SCAN's search found none there, which is a miss. HSE06's direct relaxation was added after that, and so doesn't count, but traps one, with its level 0.14 eV (3% of the gap) over the valence edge. HSE06's gap of amorphous InGaZnO₄ is 21% under measured ones, and DD-PBE0's and HISS's are 8 to 9% over."], "members": [{"member": "cell 1, site 95", "note": "Its defect led to a lower form of the cell.", "r²SCAN": 1.22, "HSE06": 1.55, "DD-PBE0": 1.88, "HISS": 2.03, "HSE06, relaxed": 1.55}, {"member": "cell 2, site 98", "HSE06, relaxed": 2.02}, {"member": "cell 3, site 101", "HSE06, relaxed": 1.44}, {"member": "cell 4, site 125", "note": "Its defect led to a lower form of the cell.", "r²SCAN": 0.89, "HSE06": 1.51, "DD-PBE0": 1.87, "HISS": 2.07, "HSE06, relaxed": 1.36}, {"member": "cell 5, site 87", "r²SCAN": 1.03, "HSE06": 1.65, "DD-PBE0": 2.0, "HISS": 2.3, "HSE06, relaxed": 1.62}, {"member": "cell 6, site 166", "r²SCAN": 0.91, "HSE06": 1.3, "DD-PBE0": 1.63, "HISS": 1.87, "HSE06, relaxed": 1.3}], "agreement": {"margin": 0.05, "all methods": {"on_each_member's_sign": {"agree": 4, "disagree": 0}, "on_each_pair's_order": {"agree": 3, "disagree": 1, "too_close_to_tell": 2}}, "r²SCAN against HSE06, relaxed": {"on_each_member's_sign": {"agree": 4, "disagree": 0}, "on_each_pair's_order": {"agree": 4, "disagree": 1, "too_close_to_tell": 1}, "mean_difference": -0.445, "mean_absolute_difference_as_percent_of_the_mean_size": 30.5, "mean_absolute_difference_in_changes_between_members_as_percent_of_their_mean_size": 74.8}, "HSE06 against HSE06, relaxed": {"on_each_member's_sign": {"agree": 4, "disagree": 0}, "on_each_pair's_order": {"agree": 5, "disagree": 0, "too_close_to_tell": 1}, "mean_difference": 0.045, "mean_absolute_difference_as_percent_of_the_mean_size": 3.1, "mean_absolute_difference_in_changes_between_members_as_percent_of_their_mean_size": 41.7}, "DD-PBE0 against HSE06, relaxed": {"on_each_member's_sign": {"agree": 4, "disagree": 0}, "on_each_pair's_order": {"agree": 5, "disagree": 0, "too_close_to_tell": 1}, "mean_difference": 0.387, "mean_absolute_difference_as_percent_of_the_mean_size": 26.6, "mean_absolute_difference_in_changes_between_members_as_percent_of_their_mean_size": 51.3}, "HISS against HSE06, relaxed": {"on_each_member's_sign": {"agree": 4, "disagree": 0}, "on_each_pair's_order": {"agree": 5, "disagree": 0, "too_close_to_tell": 1}, "mean_difference": 0.61, "mean_absolute_difference_as_percent_of_the_mean_size": 41.9, "mean_absolute_difference_in_changes_between_members_as_percent_of_their_mean_size": 69.6}}}]}